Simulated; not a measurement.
{"formula": "K4(O2)3", "space_group": "Cc", "property": "magnetic ground state among collinear orders", "method": {"name": "r²SCAN", "program": "dft", "known_error": "On oxides and halides that come out as metals without a U in our tests, it told rightly whether a magnet has a net moment or is an antiferromagnet in 25 of 44, and gave moments to 32 of 38 that have no magnetic order. Its competing phases and elements may have used any of our builds. Put on one zero, their energies agreed within 0.13 meV per atom in nine of ten, but about one magnetic run in fifty ended in another state."}, "notes": ["The formula unit of a net moment is K₂O₃.", "The moments are spins alone, and a site's is that within a sphere whose radius is about 0.4 of its atom's shortest bond.", "A label such as O3 counts that element's sites, in the structure's order.", "r²SCAN can give a metal moments that are too large, or that the real one lacks, and can choose the wrong order."], "caution": "Some of these results are doubtful; see the notes after them.", "structure": {"cell": {"a": 8.799, "b": 12.136, "c": 7.462, "beta": 122.61}, "sites": [["K", "4a", 0, 0.0006, 0], ["K", "4a", 0.0478, 0.446, 0.8857], ["K", "4a", 0.1421, 0.2497, 0.2805], ["K", "4a", 0.3096, 0.1978, 0.8959], ["O", "4a", 0.1606, 0.3651, 0.6199], ["O", "4a", 0.2602, 0.0309, 0.4153], ["O", "4a", 0.3316, 0.3624, 0.6558], ["O", "4a", 0.3644, 0.3569, 0.1786], ["O", "4a", 0.3656, 0.1024, 0.5834], ["O", "4a", 0.4758, 0.2844, 0.3403]], "relaxed_in": "r²SCAN", "starting_structure": "a calculated one, made by putting other elements into a structure from the Materials Project or the Crystallography Open Database and relaxing it with the learned potential PET-OMat"}, "values": {"magnetic_order": "ferromagnetic", "kind_of_order_is_decided_in_this_method": false, "net_moment_μB_per_formula_unit": 1.0, "magnetisation_T": 0.14, "site_moments_μB": {"O3": 0.25, "O6": 0.24, "O1": 0.22, "O2": 0.2, "O4": 0.21, "O5": 0.24}, "spin_polarisation_at_fermi_level_percent": -100, "whole_band_gap_of_the_insulating_spin_eV": 4.47, "list_of_orders_from_another_structure_or_filling": [{"order": "spins opposed in 1/3 of the O–O pairs at 3.41 Å and 1/3 at 4.45 Å", "energy_meV_per_magnetic_atom": -21}, {"order": "spins opposed in half of the O–O pairs at 3.41 Å and half at 4.45 Å", "energy_meV_per_magnetic_atom": -19.4}, {"order": "spins opposed in half of the O–O pairs at 3.41 Å and all at 4.45 Å", "energy_meV_per_magnetic_atom": -18.9}, {"order": "spins opposed in 2/3 of the O–O pairs at 3.41 Å and 1/3 at 4.45 Å", "energy_meV_per_magnetic_atom": -17.8}, {"order": "parallel spins", "energy_meV_per_magnetic_atom": 0}]}, "ground_state": {"method": "r²SCAN", "program": "dft", "energy_above_hull_meV_per_atom": 0}, "notes_on_the_results": {"notes": ["By their coarse meshes of k-points, the list's energies can be several meV off.", "The polarisation is averaged over about 0.1 eV, and is negative since it favours the minority spin.", "The crystal's relaxation began in space group I-43d with 20 atoms in the primitive cell, and didn't keep that symmetry.", "The magnetic order is undecided, since the lowest states are too close to rank with confidence. One of them has opposed spins and no net moment, and the values are for another.", "This is the lowest state found from ten collinear starts. The list's distances and energies, per O, are from rougher runs with fewer k-points, on the structure to which parallel spins first relaxed. With the two compared states relaxed and with the full k-points, the best other state lies 1.2 meV per O higher. The list leaves out further states, from −17.4 up.", "Parallel spins gain 32 meV per O by a distortion that changes the crystal's symmetry, to which an opposed order led, and the comparison allows for that.", "The list is from before parallel spins gained 32 meV per O, so its differences hold much of that gain, and aren't couplings of the spins.", "It is a half-metal, with its gap in the majority spin. The crystal's O₂ or O₃ groups have unpaired electrons, which r²SCAN spreads into a band. The superoxides of K, Rb and Cs are really insulators (Kováčik et al., 2012, arXiv:1206.1423), and this crystal may well be one too."]}}